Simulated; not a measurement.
{"formula": "AlSeCl", "space_group": "C2/m", "property": "Bader charges", "method": {"name": "r²SCAN+rVV10, with Bader's analysis of the density", "program": "our DFT code", "known_error": "In our tests on over 100 crystals, our DFT code's and VASP's mean charges of an element differed by 0.01 e in the median, and by about 0.3 e at most, in perchlorates, where our DFT code's match a calculation with all the electrons."}, "notes": ["A Bader charge is not an oxidation state: in a salt it's usually smaller, and in an alloy it also counts how the atoms share the space.", "Our own script averages the atoms' charges, and gives any maximum of the density on a bond between two like atoms of a non-metal or metalloid to those atoms.", "The remaining notes are on the crystal's structure and ground state.", "The gap in r²SCAN+rVV10 is typically 20 to 30% too narrow, by our tests."], "structure": {"cell": {"a": 14.08, "b": 3.783, "c": 6.609, "beta": 117.6}, "sites": [["Al", "4i", 0.1755, 0, 0.0526], ["Se", "4i", 0.3707, 0, 0.2044], ["Cl", "4i", 0.119, 0, 0.2963]], "relaxed_in": "r²SCAN+rVV10", "starting_structure": "a calculated one from the Open Quantum Materials Database"}, "values": {"mean_charges_e": {"Al": 2.31, "Se": -1.48, "Cl": -0.83}, "mean_basin_volumes_Å3": {"Al": 5.6, "Se": 38.0, "Cl": 34.3}}, "ground_state": {"method": "r²SCAN+rVV10", "program": "our DFT code", "energy_above_hull_meV_per_atom": 7, "magnetic_order": "none"}, "run_times": {"this_property": ["Our DFT code, r²SCAN+rVV10 single point with Bader charges (6 atoms, 240 k-points): 23 s on 4 vCPUs (Intel Xeon)."]}}